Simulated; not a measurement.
{"formula": "FeRhPd2Pt2", "space_group": "Pmc2_1", "property": "Bader charges", "method": {"name": "r²SCAN, with Bader's analysis of the density", "program": "our DFT code", "known_error": "In our tests on over 100 crystals, our DFT code's and VASP's mean charges of an element differed by 0.01 e in the median, and by about 0.3 e at most, in perchlorates, where our DFT code's match a calculation with all the electrons."}, "notes": ["Sites are numbered by element in the order of the structure's list, and are given only where an element's atoms differ by 0.05 e or more.", "A Bader charge is not an oxidation state: in a salt it's usually smaller, and in an alloy it also counts how the atoms share the space.", "Our own script averages the atoms' charges, and gives any maximum of the density on a bond between two like atoms of a non-metal or metalloid to those atoms.", "Electrons between the atoms, as in an electride, count as an atom's unless the density has a maximum there.", "The values leave out spin–orbit coupling.", "The remaining notes are on the crystal's structure and ground state.", "r²SCAN puts the magnetic metals Cr, Fe and Co too low in energy beside many of their compounds, so one that has been made can seem unstable, most of all where that element is among its competing phases.", "r²SCAN can give a metal moments that are too large, or that the real one lacks, and can choose the wrong order."], "values": {"mean_charges_e": {"Fe": 0.95, "Rh": -0.06, "Pd": -0.04, "Pt": -0.4}, "charges_of_unlike_sites_e": {"Pt1": -0.44, "Pt2": -0.37}, "mean_basin_volumes_Å3": {"Fe": 9.8, "Rh": 14.4, "Pd": 14.5, "Pt": 16.8}}, "structure": {"cell": {"a": 3.842, "b": 8.26, "c": 5.475}, "sites": [["Fe", "2a", 0, 0.1643, 0], ["Rh", "2b", 0.5, -0.0001, 0.2489], ["Pd", "2a", 0, 0.495, 0.9997], ["Pd", "2b", 0.5, 0.3279, 0.7513], ["Pt", "2a", 0, 0.1571, 0.4994], ["Pt", "2b", 0.5, 0.3249, 0.245]], "relaxed_in": "r²SCAN", "starting_structure": "a calculated one from the Alexandria database"}, "ground_state": {"method": "r²SCAN", "program": "our DFT code", "energy_above_hull_meV_per_atom": 11, "magnetic_order": "ferromagnetic"}, "run_times": {"this_property": ["Our DFT code, r²SCAN single point with Bader charges (12 atoms, 560 k-points, spin-polarised): 85 s on 16 vCPUs (AMD EPYC)."]}}